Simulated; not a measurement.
{"formula": "ScTi2Sn", "space_group": "Cmcm", "property": "optical response and colour of a metal", "method": {"name": "r²SCAN", "program": "dft", "known_error": "In our tests on 21 metals, its reflectance near 633 nm missed the measured one by 4 percentage points in the median, but by 19 to 28 in copper, TiN and AuAl₂, and in an earlier test by 38 in VN."}, "notes": ["The spectrum is that of independent particles, without local fields or spin–orbit coupling. The free electrons' damping isn't calculated, but taken as 0.1 eV. The transitions between bands are smeared by 0.1 eV, and their lifetimes, which would smooth peaks and dips, are left out.", "A reflectance is a flat surface's at normal incidence, and the colour is that of its mirror reflection in daylight. They and ε are means over polarisations. The film is free-standing and has that mean ε, and the sunlight is AM1.5G. The sphere is far smaller than the wavelength, and a value for a range is a mean over photon energy.", "The lowest plasmon is taken as the first energy at which ε₁ rises through zero with an ε₂ under 2, or under 5 if that zero is sharp. The strongest peak of energy loss can lie far higher. Over 8 eV ε₁ often grazes zero, so the plasmon can be many eV wide, and another zero could have counted. Its energy hasn't been tested against measurement."], "values": {"unscreened_plasma_energy_of_free_electrons_eV": 1.76, "least_unscreened_plasma_energy_over_polarisations_eV": 0.98, "polarisation_of_plasmon_and_onset": "along c", "lowest_plasmon_eV": 15.51, "interband_onset_eV": null, "reflectance_percent": {"450 nm": 54, "550 nm": 55, "633 nm": 56, "650 nm": 56}, "permittivity_at_633_nm": {"ε1": 1.4, "ε2": 25}, "interband_ε2": {"0.5 eV": 32, "0.75 eV": 38, "1 eV": 34, "1.25 eV": 33, "1.5 eV": 31, "2 eV": 25, "3 eV": 11, "5 eV": 7.7}, "colour_CIELAB": {"L*": 80, "a*": 0, "b*": 2, "C*": 2}, "sunlight_absorbed_by_an_opaque_piece_percent": 44, "daylight_through_a_10_nm_film_percent": 21, "width_of_hyperbolic_range_eV": 0.0, "absorption_of_a_small_sphere_in_water_um2_per_um3": {"400 to 700 nm": 17, "700 to 1350 nm": 4.0}, "mean_interband_ε2_from_800_to_2500_nm": 34}, "structure": {"cell": {"a": 4.087, "b": 19.675, "c": 4.085}, "sites": [["Sc", "4c", 0, 0.188, 0.25], ["Ti", "4c", 0, 0.5492, 0.25], ["Ti", "4c", 0, 0.9494, 0.25], ["Sn", "4c", 0, 0.3409, 0.25]], "relaxed_in": "r²SCAN", "starting_structure": "a calculated one from the Alexandria database"}, "ground_state": {"method": "r²SCAN", "program": "dft", "energy_above_hull_meV_per_atom": 0, "magnetic_order": "none"}, "notes_on_the_results": {"notes": ["The free electrons' plasma energy is 1.76 eV (1.6 along a, 1.0 along b and 2.4 along c). The plasmon is given for light polarised along c, where the crystal conducts best. That polarisation's ε₁ first rises through zero at 0.39 eV, but with an ε₂ of 37 that is too damped to count as a plasmon. The lowest zero that is sharp, or has little loss, is the plasmon at 15.51 eV.", "Up to 8 eV, the mean ε₂ of the transitions between bands has local peaks of 38 at 0.8 eV and 8.6 at 6.3 eV. For light polarised along c, the ε₂ of the transitions between bands is already over 1 at 0.3 eV, the lowest energy that is looked at, so no onset is given. A clear window, in which it stays under 1 just above the plasmon, is looked for only where the plasmon lies under 5 eV.", "At 633 nm, by axis, ε is 2.3 + 21i along a, −1.8 + 31i along b and 3.8 + 24i along c. Depending on the polarisation, it reflects 52% along a, 61% along b and 54% along c, a contrast of 9 points.", "Between 0.5 and 5 eV, a small sphere of it in water absorbs with its most prominent peak at 3.16 eV, where its cross-section for each volume is 35 μm² per μm³ and ε is −0.71 + 7.0i for the polarisation that absorbs most. By 5 eV that cross-section has risen further, to 62. The sphere's plasmon needs ε₁ near −3.5 and a small ε₂.", "From 5.16 eV to 6.34 eV, ε₁ is negative for one polarisation and positive for another, and that is the widest of several such stretches. But to count as hyperbolic it has to be larger in size than ε₂ in both, and no such range is 0.05 eV wide. Within that stretch it comes nearest at 5.92 eV, where ε is −1.9 + 7.5i along a, 1.6 + 7.7i along b and −1.3 + 6.9i along c."]}, "run_times": {"this_property": ["r²SCAN single point with independent-particle optics (8 atoms, 432 k-points, 78 empty bands, k·p interpolation between the k-points): 21 min on 4 vCPUs (AMD EPYC)."]}}